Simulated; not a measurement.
{"film": "amorphous In–Ga–Zn oxide (In:Ga:Zn = 1:2:1)", "defect": "one H in an oxygen vacancy", "method": "Plane-wave PAW DFT in VASP 6.6.1, with the potentials In_d, Ga_d_GW, Zn, O and H, at 450 eV, in a periodic amorphous cell of about 72 metal atoms, made self-consistent at the one k-point (¼, ¼, ¼). Each run begins with a rough one in PBEsol, which in a charged cell gives a BRMIX warning, as it starts from neutral atoms. Every run is a single point at a structure that r²SCAN relaxed in our DFT code, in a cell that a learned potential had quenched. A defect's structure is a minimum from a search about one site. It needn't be the lowest there, nor its charge the stable one. The cell has one defect for about 100 O, and a uniform background cancels any charge. Its O are matched to the perfect film's by the least movement, which also names any vacant site, and a distance from the defect is from the nearest of that site and its H. r²SCAN and LAK are meta-GGAs, and HSE06 is a screened hybrid. A shift is a core electron's binding energy, as XPS sees it, less its element's mean in the perfect cell. An initial-state shift has no hole, and is that of the depth of r²SCAN's 1s level, for the metals too. A shift with the hole comes from the cost in total energy of taking an electron from one atom's O 1s, In 3d, Ga 2p or Zn 2p shell and out of the cell, while the valence electrons relax, without spin, and the atoms and the other core electrons are held. That cost less the 1s level's depth is set against its mean over eight O, or two atoms of that metal, drawn at random from the perfect cell, and the difference is added to the initial-state shift. A defect's cell is aligned with the perfect one on the levels of the half of the atoms that lie furthest from the defect. The atoms described are any hydroxyl's O, the nearest metal to any H on metal and, where electrons are trapped, the nearby metal or pair of metals whose spheres gain most s electrons in r²SCAN. Beside an H, those must also match the metals that hold the electrons in our DFT code. If that leaves no O or no metal, the most changed one is added, which is that within 4 Å whose 1s level the defect moves most, up or down. In, Ga and Zn count as bonded to O within 2.65, 2.35 and 2.5 Å, and to H within 2.45, 2.2 and 2.25, and H to O within 1.3.", "film's_making": "The film is modelled by 8 cubic, periodic and stoichiometric cells of 171 atoms, with no surface and no hydrogen of their own. A learned potential cooled each from a melt, at 10 K/ps from 1,900 to 700 K, at no pressure. r²SCAN relaxed the cells to zero pressure, though a cube keeps a shear stress of about 1 GPa, and aged them: it put a vacancy (neutral, and +2) or a proton at each O, or a hydride beside each metal atom, relaxed, undid that and relaxed again, and kept any form that was over 0.04 eV lower with no O–O or metal–metal bond. A wider search can still find lower ones. A sputtered or ALD film isn't made so, and its structure may differ.", "known_errors": "An initial-state shift can have the wrong sign beside a defect: in our first 450 or so defects, r²SCAN's hole added 0.4 to 1.0 eV at a hydroxyl, and took 0.3 to 1.0 eV from a metal with trapped electrons, 0.2 ± 0.1 from a hydride's metal and 0.1 ± 0.2 from an O beside a vacancy. Beside a charged defect that was alone, with no free carriers, the shifts would be roughly 0.2 eV higher for each positive charge and lower for each negative one, which can be 100% of them, and that isn't added. The few drawn atoms leave the zero of the shifts with a hole unsure by about 0.04 eV, or 8% of a shift of 0.5 eV. In five defects' cells, a cutoff of 600 eV or four k-points moved r²SCAN's shifts by at most 0.01 eV, or 2% of their mean size. Between gases, such shifts were within about 5% of those of PySCF with all electrons, though each metal had only two or three gases. No larger cell was tried, and no second code has repeated a film.", "lab_check": "Against hydroxyls' measured O 1s shifts in eight crystalline hydroxides and oxyhydroxides, r²SCAN's were 14% (0.16 eV) off on average, mostly too small, which passes our bar of 25%. LAK's and HSE06's were 12% off. In amorphous InGaZnO₄, ZnGa₂O₄ and ZnAl₂O₄, seven separations of O 1s from a metal's line, less the same in that metal's own oxide, were 92% (0.23 eV) off in r²SCAN, which misses that bar, though the sources themselves scatter by 0.1 to 0.3 eV. The shifts of metal–metal bonds in GaSe and InSe had the right sign and were 33% too small, but are too few for a test. No shift at a vacancy or a hydride was checked.", "series": "XPS shifts: single H atoms in oxygen vacancies in amorphous In–Ga–Zn oxide (In:Ga:Zn = 1:2:1)", "cell": {"name": "cell 6, site 161, from a later search", "atoms_with_no_defect": "In18 Ga36 Zn18 O99", "side_Å": 13.02, "film's_density_g/cm³": 5.66}, "charge": "−1", "hydrogen_is": "H on metal", "metals_about_the_vacant_site_in_the_perfect_film": "InGaZn", "atoms_within_4_Å_of_the_defect_or_described_below,_by_their_numbers_in_this_cell,_xyz_in_Å": "the vacant site: -0.95 -0.08 -0.27; H 170: 0.00 0.00 0.00; Zn 59: -1.32 -0.76 1.21; In 15: 1.64 -0.24 -0.59; Ga 32: -2.77 0.19 -0.53; O 92: 2.12 -0.23 1.61; O 79: -1.10 0.78 2.41; O 80: 1.33 1.26 -2.14; O 72: 1.10 -2.03 -1.65; O 142: -0.07 -2.12 1.99; O 78: -2.87 2.18 0.03; Ga 18: -1.62 2.25 1.50; O 102: -3.39 -0.04 -2.43; O 96: -1.52 2.24 -2.48; Ga 40: 1.76 -1.91 2.16; Ga 37: -0.15 1.30 -3.27; O 143: -0.48 3.36 0.53; O 85: -2.97 -1.53 2.20; Ga 20: 0.02 -2.10 -3.12; O 161: -1.75 -2.52 -2.83; O 94: -0.40 -0.43 -3.87; Ga 47: 2.05 1.20 2.81; O 74: -4.64 0.13 -0.03; O 121: 3.77 -0.02 -0.58; O 105: 1.03 2.72 2.66", "about_this_form": ["In r²SCAN this form's highest filled level lies over the conduction edge or within 0.3 eV of it, so in a larger cell the band may take its electrons.", "Its H is bonded as at charge +1, and metals nearby trap the two further electrons. Except in Ga-rich films with no In, such forms nearly always lie over their site's form at +1 in HSE06, even with the Fermi level at the conduction edge."], "atoms": [{"line": "O 1s of atom 92", "is": "the most changed O within 4 Å", "neighbours_(and_how_many_O_each_metal_has)": "Ga at 1.81 Å (4 O), Ga at 1.86 Å (4 O), In at 2.25 Å (4 O)", "from_the_defect_Å": 2.67, "in_the_perfect_film": "Ga at 1.85 Å (4 O), Ga at 1.90 Å (4 O), In at 2.10 Å (5 O)", "moved_from_there_Å": 0.44, "initial-state_shift_in_r²SCAN_eV": -0.22, "of_which_the_change_from_the_perfect_film_eV": -0.82, "shift_with_the_hole_eV": {"r²SCAN": -0.14, "LAK": -0.14, "HSE06": -0.14}}, {"line": "In 3d of atom 15", "is": "the nearest metal to an H on metal", "neighbours": "O at 2.14, 2.15, 2.19 and 2.25 Å; H at 1.76 Å; nearest metal Ga at 3.22 Å", "from_the_defect_Å": 1.76, "in_the_perfect_film": "O at 2.07, 2.08, 2.10, 2.27 and 2.39 Å; nearest metal Ga at 3.23 Å", "moved_from_there_Å": 0.35, "initial-state_shift_in_r²SCAN_eV": 0.15, "of_which_the_change_from_the_perfect_film_eV": -0.5, "shift_with_the_hole_eV": {"r²SCAN": -0.13, "LAK": -0.13, "HSE06": -0.15}}, {"line": "Ga 2p of atom 32", "is": "a metal with a share of the trapped electrons", "neighbours": "O at 1.94, 2.01 and 2.07 Å; nearest metal Zn at 2.46 Å", "from_the_defect_Å": 1.85, "in_the_perfect_film": "O at 1.85, 1.92, 1.94, 2.05 and 2.14 Å; nearest metal Zn at 2.89 Å", "moved_from_there_Å": 0.69, "s_electrons_gained_in_r²SCAN": 0.24, "initial-state_shift_in_r²SCAN_eV": -0.13, "of_which_the_change_from_the_perfect_film_eV": -0.4, "shift_with_the_hole_eV": {"r²SCAN": -0.69, "LAK": -0.7, "HSE06": -0.77}}], "other_atoms_within_4_Å": {"columns": "the atom (and its neighbours), its distance from the defect in Å, its initial-state shift in r²SCAN, and the change in that from the perfect film, in eV", "rows": ["Zn 59 (3 O and 1 H, was 4 O) 1.67 0.17 0.63", "O 79 (GaZn2) 2.76 -0.48 -0.11", "O 80 (InGa2) 2.82 0.14 -0.43", "O 72 (InGaZn) 2.84 -0.09 -0.33", "O 142 (Ga2Zn) 2.90 0.04 -0.10", "O 78 (In2Ga2) 2.98 0.10 -0.10", "Ga 18 (4 O) 3.00 -0.25 -0.07", "O 102 (InGaZn2) 3.25 0.09 -0.04", "O 96 (InGaZn, was InGa2Zn) 3.26 -0.36 -0.64", "Ga 40 (4 O) 3.38 0.00 -0.36", "Ga 37 (4 O) 3.40 -0.19 -0.19", "O 143 (InGa2) 3.44 0.03 0.03", "O 85 (Ga2Zn) 3.50 -0.18 -0.33", "Ga 20 (4 O) 3.62 -0.16 -0.09", "O 161 (InGa2) 3.63 -0.16 0.01", "O 94 (InGa2) 3.66 0.19 -0.09", "Ga 47 (4 O) 3.68 -0.38 -0.23", "O 74 (In2GaZn) 3.71 -0.17 -0.04", "O 121 (InGa2) 3.82 0.12 0.24", "O 105 (InGa2) 3.94 -0.25 -0.12"]}, "initial-state_shifts_in_r²SCAN_of_the_cell's_98_O": {"mean_change_from_the_perfect_film_of_the_15_within_4_Å_eV": -0.19, "greatest_eV": {"here": 0.99, "at_the_same_sites_in_the_perfect_film": 1.08}, "number_over_+0.8_eV": {"here": 3, "at_the_same_sites_in_the_perfect_film": 3}}, "rough_addition_to_the_shifts_beside_the_defect_if_it_were_alone,_with_no_background_or_free_carriers,_as_a_point_charge_in_the_film's_calculated_static_permittivity_eV": -0.21, "mean_seconds_for_one_hole_on_16_vCPUs,_with_the_last_two_starting_from_r²SCAN's_orbitals": {"the start in PBEsol": 208, "r²SCAN": 376, "LAK": 401, "HSE06": 2229}, "run_times": ["r²SCAN ground state, with core levels and field gradients, in VASP, 2 runs (171 atoms): 646 to 1,251 s each on 16 vCPUs (AMD EPYC, Intel Xeon).", "single points with a core hole in r²SCAN, then LAK, then HSE06, in VASP, 3 runs (171 atoms): 2,318 to 3,707 s each on 16 vCPUs (AMD EPYC, Intel Xeon).", "LAK ground state, with core levels and field gradients, in VASP (171 atoms): 721 s on 16 vCPUs (Intel Xeon).", "HSE06 ground state, with core levels and field gradients, in VASP (171 atoms): 3,375 s on 16 vCPUs (Intel Xeon)."]}